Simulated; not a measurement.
{"formula": "MgInCrO4", "space_group": "P4_122", "property": "orbital make-up of the electronic states", "method": {"name": "r²SCAN+U (U = 1 eV on Cr), with Löwdin's projections of the states", "program": "our DFT code", "known_error": "In our tests on eleven compounds of Cr to Ni, VASP's U, which acts on other orbitals than our DFT code's, gave the d states 1 to 9 points more of the valence edge, in one made the lowest empty state another band's, and moved the d states' centre up by up to 0.4 eV and the anion's p down by up to 0.6 in the five where those were compared, while another choice of orbitals often changes a share by 10 to 60% of itself."}, "notes": ["Our DFT code projects the states on free atoms' orbitals, made orthogonal by Löwdin's method, and our own script averages over energy, so counts and shares are approximate.", "A shell's centre is the mean energy of the middle 80% of its filled states, over all its element's atoms, and its marks are the means around their 10% and 90% points. Its count includes its share of the bonds, so a formally empty shell has one too.", "What a shell has below the lowest energy that is counted, as in the 2s bands of N, O and F, is left out, so its count can be short.", "Energies are from the valence-band top, and states are counted down to −12 eV, or −17 for In 5s. A shell may have gaps between its marks, so its centre is a mean and needn't be a level. Weight in a distant band can pull a mark far out, and the centre too.", "The U lowers the filled states of the shell that it acts on and raises the empty ones, so these figures depend on its size.", "The shares of the highest filled and the lowest empty state are means over any states that are degenerate with them. Those within 0.3 eV can differ, since a flatter band nearby can outweigh that state.", "These states are calculated without spin–orbit coupling, which would split In 5p.", "The remaining notes are on the crystal's structure and ground state.", "In our tests on oxides, the gap in r²SCAN with a U missed measured ones by 0.5 eV on average, and was about as often too wide as too narrow.", "r²SCAN+U can choose the wrong magnetic order, or give one to a crystal that really has none."], "caution": "Some of these results are doubtful; see the notes after them.", "structure": {"cell": {"a": 6.083, "c": 8.568}, "sites": [["Mg", "4a", 0, 0.2488, 0], ["In", "4c", 0.2505, 0.2505, 0.375], ["Cr", "4b", 0.5, 0.2495, 0], ["O", "8d", 0.0292, 0.259, 0.7579], ["O", "8d", 0.2583, 0.4753, 0.983]], "relaxed_in": "r²SCAN+U (U = 1 eV on Cr)", "starting_structure": "a calculated one from the Open Quantum Materials Database"}, "values": {"filled_shells": {"In 5s": {"electrons_per_atom": 0.6, "centre_eV": -5.51, "lower_mark_eV": -6.5, "upper_mark_eV": -2.7}, "In 5p": {"electrons_per_atom": 0.8, "centre_eV": -3.93, "lower_mark_eV": -5.4, "upper_mark_eV": -1.8}, "Cr 3d": {"electrons_per_atom": 4.1, "centre_eV": -1.92, "lower_mark_eV": -5.0, "upper_mark_eV": -0.1}, "O 2p": {"electrons_per_atom": 5.1, "centre_eV": -3.06, "lower_mark_eV": -5.2, "upper_mark_eV": -1.5}}, "shares_within_0.3_eV_of_the_valence_band_top_percent": {"Cr 3d": 64, "O 2p": 31, "In 5p": 1, "In 5s": 1, "the rest": 4}, "shares_within_0.3_eV_of_the_conduction_band_bottom_percent": {"In 5s": 36, "O 2p": 17, "Cr 3d": 6, "In 5p": 2, "the rest": 40}, "shares_of_the_highest_filled_state_percent": {"Cr 3d": 65, "O 2p": 30, "In 5p": 1, "the rest": 4}, "shares_of_the_lowest_empty_state_percent": {"In 5s": 36, "O 2p": 13, "Cr 3d": 6, "the rest": 45}}, "ground_state": {"method": "r²SCAN+U", "program": "our DFT code", "energy_above_hull_meV_per_atom": 24, "magnetic_order": "antiferromagnetic"}, "notes_on_the_results": {"notes": ["The rest of the states lies in shells that aren't named, such as most elements' outer s, or in no orbital, as between the atoms. At the conduction-band bottom it is so large that the named shells are a poor description. Most metals' empty p shells aren't projected on, so their neighbours' counts and shares take in part of that weight."]}, "run_times": {"this_property": ["Our DFT code, r²SCAN+U single point with density of states (56 atoms, 3×3×3 k-mesh, 7×7×7 k-mesh for the density of states, spin-polarised): 4.1 min on 16 vCPUs (AMD EPYC)."]}}